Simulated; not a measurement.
{"step": "CH3CH(CH3)NC(CH3)(O)NCH(CH3)CH3* → iPr-amd* + O*", "abbreviations": {"iPr-amd": "N,N'-diisopropylacetamidinate, C8H17N2"}, "face": "Co(0001)", "about": "Part of a network of reactions for the thermal atomic layer deposition of Co on itself. The slab was cut from the crystal at rev-vdW-DF2's lattice (a = 2.478, c = 4.003 Å), and is 6.0 Å thick, with its lowest 50% of atoms held. It's a magnet in rev-vdW-DF2, with up to 1.7 μB on an atom, and the learned potentials that proposed its structures take no spin. In rev-vdW-DF2's tests of this slab with Cl, CO and an adatom, a finer k-mesh than the energies' moved an energy of adsorption by up to 0.02 eV (1.2%), a wider cell (where the site was the same) by 0.01 eV (0.7%), and more held layers by 0.02 eV (0.9%), where the percentages are of those energies' mean size. r²SCAN+rVV10 makes the clean slab a stronger magnet than rev-vdW-DF2 does (1.80 μB an atom against 1.67), and can stand apart on it: counted from CH₄ and H₂, it puts a C atom 0.67 eV higher, against at most 0.13 on the pure metals without spin.", "method": "Plane-wave PAW DFT in our DFT code. rev-vdW-DF2 made the structures and vibrations, from starts that learned potentials proposed, and r²SCAN+rVV10, optB88-vdW and RPBE are single points on those structures. optB88-vdW is close kin to rev-vdW-DF2, so their agreement shows little, and RPBE has no dispersion, so it binds large fragments too weakly. A star marks what is adsorbed. Each fragment is alone in its cell on a clean face, where a film that grows is crowded and rough. Energies are electronic, with no zero-point energy unless they say so. The slab is Co100, with its lowest 50 atoms held, in a cell of 1.33 nm² by 22.5 Å, with a dipole correction. Its k-mesh is 2×2 shifted for structures and 2×2 shifted for energies, which are extrapolated from a Gaussian smearing of 0.2 eV. Each energy had a search for lower electronic states. rev-vdW-DF2's also tested for a magnet, and the other methods have spin only where it found one. Wavenumbers are with the slab held still, so by the reduced mass the stretch of a bond to one of its atoms is too low, by up to about half where that atom is much the lighter. Reactants and products are each at their lowest found, and apart, from runs that aren't among those timed here. Atoms count as bonded within 1.22 times the sum of their covalent radii plus 0.1 Å, and hollows of different stacking aren't told apart.", "search": "The learned potential PET-MAD began 18 scans and 40 guesses with the bonds half made, and refined the lowest, which it also tried at 24 other places. Another learned potential climbed from 32 copies of the lowest tops. DFT tried 3 of the lowest paths, and a lower one may exist. Moves between sites and conformers are taken to be faster than the step. One calculator jumped between all these structures, which is the likely cause of any warning on its trajectory's energy.", "known_errors": ["Against 15 barriers of small molecules on Ru, Rh, Ir and NiAl, derived from measurements (three are those of functionals that match molecular beams, one of them RPBE), the mean absolute error was 0.41 eV (46% of the mean size) in rev-vdW-DF2, 0.50 (55%) in r²SCAN+rVV10, 0.35 (39%) in optB88-vdW and 0.16 (18%) in RPBE. On average rev-vdW-DF2 put the 7 from the gas 0.56 eV (77%) too low, the 5 splittings on the surface 0.29 eV (31%) too low and the 3 recombinations 0.28 eV (22%) too high. In rev-vdW-DF2, 29 differences between them of over 0.2 eV (0.87 on average) were 58% off, and 86% had the right sign. So rev-vdW-DF2 missed our pass mark (0.2 eV and 25%, with differences under 50% off and 85% right in sign). RPBE met it. Trends between faces are barely tested. No measured case had a halogen, a precursor or a large ligand, or was on Mo or a silicide.", "A random 162 steps were searched again on PET-MAD alone, about three times as hard and from another seed. In rev-vdW-DF2 its top was over 0.1 eV lower (about 14% of a typical barrier) in 24, and that much higher in 11. Only 10 of the lower ones were converged saddles that lead to the products, and those were at most 0.5 eV lower.", "As a test of the program alone, VASP made r²SCAN+rVV10 single points on the same structures for 1099 steps of smaller fragments without spin. Its barriers differed from our DFT code's by a mean 0.004 eV (0.6% of their mean size), and by at most 0.03."], "outcome": "The top is a saddle that was converged on DFT's forces, with a negative curvature along its mode. DFT relaxations from its two sides gave the structures before and after it. Those could stop at 0.05 eV/Å, so either may be a shelf and no true minimum.", "top_above_the_reactants_eV": {"rev-vdW-DF2": 0.17, "r²SCAN+rVV10": 0.55, "optB88-vdW": 0.13, "RPBE": 0.09, "range": "0.46 eV, 196% of their mean size (0.42 eV without RPBE)"}, "reaction_energy_eV": {"rev-vdW-DF2": -1.48, "r²SCAN+rVV10": -0.97, "optB88-vdW": -1.55, "RPBE": -1.7, "range": "0.73 eV, 51% of their mean size (0.58 eV without RPBE)", "signs": "agree"}, "rates": {"about": "By transition-state theory, at kT/h over the highest in free energy of the top and the two sides, with no tunnelling, diffusion or count of equivalent paths. Where two fragments meet, a constant is per site, and is to be multiplied by both coverages. The adsorbate's atoms vibrate harmonically on a rigid slab, with imaginary modes and those under 50 cm⁻¹ raised to that, which understates the entropy of what is loosely bound.", "°C": [200, 300, 400], "forward": {"rev-vdW-DF2_zero_point_change_to_the_top_eV": -0.03, "rev-vdW-DF2_prefactor_over_the_top_at_300_°C_per_s": "2.1e+13", "log10_rate_constant_per_s": {"rev-vdW-DF2": [11.9, 12.2, 12.4], "r²SCAN+rVV10": [7.8, 8.8, 9.5], "optB88-vdW": [12.2, 12.5, 12.6], "RPBE": [12.7, 12.8, 13.0], "range": [4.9, 4.0, 3.5], "range_without_RPBE": [4.4, 3.7, 3.1]}}, "backward": {"rev-vdW-DF2_zero_point_change_to_the_top_eV": -0.06, "rev-vdW-DF2_prefactor_over_the_top_at_300_°C_per_s": "5.1e+12", "log10_rate_constant_per_s": {"rev-vdW-DF2": [-4.3, -1.3, 0.8], "r²SCAN+rVV10": [-2.9, -0.2, 1.8], "optB88-vdW": [-4.6, -1.6, 0.6], "RPBE": [-5.8, -2.5, -0.2], "range": [2.9, 2.3, 2.0], "range_without_RPBE": [1.7, 1.4, 1.2]}}}, "in_rev-vdW-DF2": {"apart": {"CH3CH(CH3)NC(CH3)(O)NCH(CH3)CH3*": "N to 2 Co (×2); O to 3 Co", "iPr-amd*": "N to 2 Co; H to 1 Co; N to 1 Co", "O*": "O to 3 Co"}, "along_the_path": {"before": {"eV_against_the_top_on_the_structures_mesh": -0.07, "parting_C12–O17_Å": 1.48, "bonded": "N to 2 Co; O to 2 Co; N to 1 Co"}, "top": {"eV_against_the_top_on_the_structures_mesh": 0.0, "parting_C12–O17_Å": 1.68, "bonded": "N to 2 Co; O to 2 Co; N to 1 Co"}, "after": {"eV_against_the_top_on_the_structures_mesh": -1.49, "parting_C12–O17_Å": 3.24, "bonded": "N to 2 Co; O to 3 Co; N to 1 Co"}}, "at_the_top": {"bonds_to_the_slab_Å": {"N11–Co(s)": [2.02, 2.09], "O17–Co(s)": [1.9, 1.97], "N18–Co(s)": [1.86]}, "own_bonds_Å": {"C1–C5": 1.53, "C5–C7": 1.54, "C5–N11": 1.49, "N11–C12": 1.46, "C12–C13": 1.51, "C12–O17": 1.68, "C12–N18": 1.41, "N18–C19": 1.48, "C19–C21": 1.53, "C19–C25": 1.53}, "bader_charge_e": -1.24, "bader_charges_e": {"C1": 0.02, "C5": 0.32, "C7": 0.01, "N11": -0.98, "C12": 0.88, "C13": 0.04, "O17": -0.93, "N18": -0.99, "C19": 0.35, "C21": 0.02, "C25": 0.02}, "work_function_eV": {"clean": 5.22, "with_it": 4.2}, "d_band_centre_of_the_bonded_atoms_when_clean_eV": -1.39, "moment_of_the_cell_μB": {"clean": 165.6, "with_it": 165.8}, "largest_move_of_a_slab_atom_Å": 0.16, "wavenumbers_cm-1": "381i 55 64 75 85 99 123 146 158 195 203 220 224 230 253 260 280 314 325 367 381 397 415 433 461 492 533 610 685 706 778 843 861 888 896 920 929 944 982 1028 1085 1092 1100 1109 1113 1139 1155 1200 1224 1250 1334 1338 1340 1350 1356 1363 1386 1416 1418 1423 1424 1427 1439 1443 1446 1452 1468 2539 2709 2917 2931 2935 2939 2983 2988 2996 2998 3007 3010 3014 3017 3023 3066 3101", "structure_Å": "C1 0.00 0.00 3.58; H2 -0.13 0.98 3.08; H3 -0.97 -0.31 4.00; H4 0.71 0.11 4.41; C5 0.47 -1.05 2.57; H6 -0.38 -1.07 1.82; C7 0.52 -2.46 3.17; H8 -0.50 -2.87 3.18; H9 0.88 -2.47 4.21; H10 1.14 -3.14 2.57; N11 1.63 -0.56 1.77; C12 2.98 -0.56 2.32; C13 3.24 -1.06 3.73; H14 2.83 -2.07 3.85; H15 2.81 -0.41 4.50; H16 4.32 -1.13 3.87; O17 3.64 -1.83 1.44; N18 3.69 0.57 1.89; C19 4.23 1.61 2.80; H20 4.60 2.38 2.09; C21 5.46 1.22 3.62; H22 5.98 2.13 3.94; H23 5.20 0.65 4.53; H24 6.16 0.62 3.02; C25 3.14 2.31 3.62; H26 3.56 3.21 4.09; H27 2.74 1.67 4.41; H28 2.31 2.62 2.96; Co(s) 2.24 -1.51 0.10; Co(s) 1.13 0.68 0.15; Co(s) 4.88 -1.47 0.04; Co(s) 3.65 0.77 0.04"}}, "notes": ["Whatever has over nine atoms other than H is in a wider cell than the rest. Each energy is taken against its own cell's clean slab."], "run_times": ["a search for a fragment's poses with the learned potential PET-MAD (128 atoms): 3,333 s on 16 vCPUs (Intel Xeon).", "a search for a step's saddles with the learned potential PET-MAD (128 atoms): 3,134 s on 16 vCPUs (AMD EPYC).", "rev-vdW-DF2 search for a saddle and its ends in our DFT code, with the learned potential PET-MAD choosing the steps, 2 runs (128 atoms): 1,685 to 3,118 s each on 16 vCPUs (AMD EPYC, Intel Xeon).", "rev-vdW-DF2 relaxation of a slab in our DFT code (100 atoms): 225 s on 16 vCPUs (AMD EPYC).", "rev-vdW-DF2 single point on a slab in our DFT code, with a search for lower electronic states, 3 runs (100 to 128 atoms): 259 to 1,095 s each on 16 vCPUs (AMD EPYC, Intel Xeon).", "r²SCAN+rVV10 single point on a slab in our DFT code, with a search for lower electronic states, 2 runs (100 to 128 atoms): 455 to 654 s each on 16 vCPUs (AMD EPYC).", "optB88-vdW single point on a slab in our DFT code, with a search for lower electronic states, 2 runs (100 to 128 atoms): 285 to 429 s each on 16 vCPUs (AMD EPYC).", "RPBE single point on a slab in our DFT code, with a search for lower electronic states, 2 runs (100 to 128 atoms): 281 to 833 s each on 16 vCPUs (AMD EPYC, Intel Xeon).", "searches for saddles and their ends with a learned potential, and not DFT (128 atoms): 15 s on one shared H100.", "rev-vdW-DF2 force constants of an adsorbate by finite differences in our DFT code, 5 runs (128 atoms): 1,908 to 5,128 s each on 16 vCPUs (AMD EPYC, Intel Xeon)."]}